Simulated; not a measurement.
{"formula": "ScCuAu4Zn2", "space_group": "R-3m", "property": "relaxed structure and formation energy", "method": {"name": "r²SCAN", "program": "our DFT code", "known_error": "On alloys and other crystals with few anions or none in our tests, it missed measured formation enthalpies by 0.05 eV per atom and volumes by 1.5% on average. Its competing phases and elements may have used any of our builds. Put on one zero, their energies agreed within 0.13 meV per atom in nine of ten, but about one magnetic run in fifty ended in another state."}, "notes": ["A learned potential took the relaxation's first steps, and DFT finished it. No distortion of lower symmetry was looked for, except any that an order of spins or orbitals brings, so the crystal may be unstable against one.", "The values with spin–orbit coupling rest on a further run, with no atom moved. All the others leave it out. In our tests on six compounds, our DFT code and VASP differed by 0.01 eV per atom on average in the coupling's effect on the formation energy.", "The hull is built from a list of measured and predicted phases of these elements, in the same method. Most of those were relaxed by a learned potential and then loosely by DFT, which in a few left the potential's cell as it was.", "In our tests the cohesive energies of 22 transition metals missed by 0.4 eV per atom on average, and a compound carries its elements' errors in proportion.", "The states at the Fermi level are averaged over about 0.1 eV.", "A label such as Au1 counts that element's sites, in the structure's order.", "The formation energy is relative to hcp Sc (ferromagnetic in r²SCAN, unlike the real metal; the moments lower that metal by about 40 meV per Sc atom), fcc Cu, fcc Au and hcp Zn.", "Our list of phases has no other structure of this formula, so none was compared."], "structure": {"cell": {"a": 4.525, "c": 21.981}, "sites": [["Sc", "3a", 0, 0, 0], ["Cu", "3b", 0, 0, 0.5], ["Au", "6c", 0, 0, 0.1292], ["Au", "6c", 0, 0, 0.3834], ["Zn", "6c", 0, 0, 0.2529]], "relaxed_in": "r²SCAN", "before_relaxation": {"source": "a calculated one from the Alexandria database", "space_group": "R-3m", "cell": {"a": 4.588, "c": 22.133}, "sites": [["Sc", "3a", 0, 0, 0], ["Cu", "3b", 0, 0, 0.5], ["Au", "6c", 0, 0, 0.1287], ["Au", "6c", 0, 0, 0.3822], ["Zn", "6c", 0, 0, 0.2527]]}}, "values": {"formation_energy_eV_per_atom": -0.377, "energy_above_hull_meV_per_atom": 69, "cohesive_energy_eV_per_atom": 3.45, "band_gap_eV": 0.0, "states_at_fermi_level_per_eV_per_atom": 0.32, "unenhanced_sommerfeld_coefficient_mJ_per_K2_per_mol_of_atoms": 0.74, "density_g_per_cm3": 13.13, "volume_Å3_per_atom": 16.24, "magnetic_order": "none", "formation_energy_with_spin_orbit_eV_per_atom": -0.389, "band_gap_with_spin_orbit_eV": 0.0, "states_at_fermi_level_with_spin_orbit_per_eV_per_atom": 0.33, "dimensions_of_bonding": 3, "is_polar": false, "nearest_neighbours_Å": {"Cu–Au": 2.56, "Au–Zn": 2.7, "Sc–Au": 2.83}, "neighbours": {"Sc": "8 Au (6 at 2.83 and 2 at 2.84 Å) and 6 Zn at 3.15 Å", "Cu": "8 Au (2 at 2.56 and 6 at 2.74 Å) [cube]", "Au1": "4 Zn (1 at 2.72 and 3 at 2.82 Å), 3 Cu at 2.74 Å, 1 Sc at 2.84 Å and 6 Au (3 at 3.09 and 3 at 3.14 Å)", "Au2": "1 Cu at 2.56 Å, 4 Zn (3 at 2.70 and 1 at 2.87 Å), 3 Sc at 2.83 Å and 3 Au at 3.14 Å", "Zn": "8 Au at 2.70 to 2.87 Å and 3 Sc at 3.15 Å"}, "shortest_distances_of_other_pairs_Å": {"Cu–Zn": 3.23}, "lowest_mixture_of_other_formulas": [{"formula": "ScAu2", "space_group": "I4/mmm", "share_of_atoms": 0.375, "formation_energy_eV_per_atom": -0.874, "structure_is_from": "the Materials Project"}, {"formula": "AuZn", "space_group": "P2_13", "share_of_atoms": 0.375, "formation_energy_eV_per_atom": -0.232, "structure_is_by_analogy": true}, {"formula": "Cu2AuZn", "space_group": "P4/mmm", "share_of_atoms": 0.25, "formation_energy_eV_per_atom": -0.124, "structure_is_from": "Alexandria"}], "energy_above_that_mixture_meV_per_atom": 69}, "notes_on_the_results": {"notes": ["The AuZn in the mixture lies 10 meV per atom below a measured form, which is in space group Pm-3m (COD 1510322).", "No lower state came from starting with parallel or opposed spins."]}, "run_times": {"relaxation_and_ground_state": ["The learned potential PET-MAD, first guess at the structure, which DFT may not use (8 atoms): 15 s on 4 vCPUs (AMD EPYC).", "Our DFT code, r²SCAN single point, 7 runs: from 8 s (8 atoms, 64 k-points, spin-polarised) to 28 s (16 atoms, 128 k-points, spin-polarised, light settings) on 4 vCPUs (AMD EPYC), summing to 1.7 min.", "Our DFT code, r²SCAN single point, 2 runs (16 atoms, 128 k-points, spin-polarised, light settings): 14 s each on 16 vCPUs (AMD EPYC).", "Our DFT code, r²SCAN relaxation (8 atoms, 256 k-points, 6 steps): 15 s on 4 vCPUs (AMD EPYC).", "Our DFT code, r²SCAN single point with band energies (8 atoms, 392 k-points, bands at 180 k-points): 11 s on 16 vCPUs (AMD EPYC).", "Our DFT code, r²SCAN single point with density of states (8 atoms, 196 k-points, 1,568-point k-mesh for the density of states): 22 s on 4 vCPUs (AMD EPYC).", "Our DFT code, r²SCAN+SOC single point with density of states (8 atoms, 196 k-points, 1,568-point k-mesh for the density of states): 26 s on 16 vCPUs (AMD EPYC).", "Together these used 28 vCPU-minutes."]}}